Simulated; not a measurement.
{"formula": "Ti5Sb", "space_group": "P-62m", "property": "Mössbauer parameters", "of": {"nucleus": "121Sb"}, "method": {"name": "r²SCAN", "program": "dft", "known_error": "In our tests its isomer shifts missed 16 measured ones by 0.5 mm/s on average, and its quadrupole couplings missed 83 measured ones of various elements, three of them Sb's, by 10% in the median."}, "notes": ["The parameters are for atoms at rest. Velocities are for the γ ray of 37.13 keV. The coupling is eQVzz, for the ground level's tabulated quadrupole moment Q of −543 mb (Stone, IAEA, INDC(NDS)-0833, 2021).", "The hyperfine field rests on the calculated magnetic order, leaves out its orbital and dipolar parts, and isn't given as a value. At Sb in Pd₂MnSb it was 15% too large (Phys. Rev. C 13, OSTI 7362589).", "The isomer shift is against InSb, from the density at the nucleus by a straight line that is fitted to the measured shifts of 16 sites. In our tests that line put InSb itself at +0.47 mm/s, and not at zero. How well it ranks similar crystals hasn't been tested.", "Spin–orbit coupling is left out, which can move the gradients at and beside Sb. In our tests it moved some heavy elements' by next to nothing, and Bi's in Bi₂Se₃ by over half.", "The gradients are those of the magnetic state, whose order, uneven filling of the orbitals or slight distortion can give a site a gradient or an asymmetry that the structure's symmetry forbids."], "caution": "The crystal's structure or ground state is in some doubt; see the notes after the results.", "structure": {"cell": {"a": 5.07, "c": 4.773}, "sites": [["Ti", "2c", "1/3", "2/3", 0], ["Ti", "3g", 0.3192, 0, 0.5], ["Sb", "1a", 0, 0, 0]], "relaxed_in": "r²SCAN", "starting_structure": "a calculated one from the Open Quantum Materials Database"}, "values": {"sites": {"Sb": {"isomer_shift_mm_per_s": 2.77, "quadrupole_coupling_mm_per_s": 2.91, "Vzz_1e21_V_per_m2": -6.64, "asymmetry": 0, "Vzz_axis": "along c", "contact_hyperfine_field_T": null}}}, "ground_state": {"method": "r²SCAN", "program": "dft", "energy_above_hull_meV_per_atom": 92, "magnetic_order": "ferrimagnetic"}, "notes_on_the_results": {"notes": ["At Sb the calculation gives a contact hyperfine field of size 0.5 T.", "By Löwdin's projections, Sb's valence shell holds 1.50 s and 3.87 p electrons, of which the p orbital along the axis of Vzz holds 1.32 electrons, and the two across it 1.27 each on average. These counts move charge from anions to cations, so they compare only between sites with like neighbours, and to about 0.03 electron. In our tests an imbalance of under 0.2 electron followed the gradient poorly. In a few test crystals an s electron was worth about −19 mm/s of shift, and a p electron +1.", "The remaining notes are on the crystal's structure and ground state.", "Another structure of this formula, one from Alexandria in space group Cmmm, lies 65 meV per atom below the crystal.", "DFT often gives a metal weak moments that the real one lacks, so this one's may not be real."]}, "run_times": {"this_property": ["r²SCAN single point with electric field gradients, 2 runs (6 atoms, spin-polarised): 35 s (4,352 k-points) and 35 s (13×13×13 k-mesh) on 16 vCPUs.", "r²SCAN single point (6 atoms, 1,100 k-points, spin-polarised): 99 s on 4 vCPUs (Intel Xeon).", "Together these used 25 vCPU-minutes."]}}